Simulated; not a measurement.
{"formula": "ZnS", "space_group": "P6_3mc", "property": "point defect", "of": {"defect": "Zn on S's site", "site": ["S", "2a", 0, 0, 0.1871]}, "method": {"name": "HSE06 supercell at one k-point, with the atoms relaxed from where r²SCAN left them after a search in PBEsol, and corrected for its size, with r²SCAN's changes of energy in a larger supercell of 112 atoms", "program": "VASP 6.6.1, with our DFT code for the band gap and the permittivities, and pydefect 0.10.1 for the correction", "known_error": "This sort of defect wasn't checked systematically, but donors' levels deeper than 0.1 eV were 0.3 eV from measured ones on average, and anion vacancies' 0.5 eV; those tests had no larger supercell and no relaxation in the hybrid."}, "notes": ["Only the nearest neighbours are listed, so longer bonds may be left out. An element's sites are numbered in the order in which the structure lists them.", "The remaining notes are on the crystal's structure and ground state.", "The gap in r²SCAN is typically 20 to 30% too narrow, by our tests."], "caution": "Some of these results are doubtful; see the notes after them.", "values": {"host_band_gap_eV": 3.4, "stable_charges": [2, 1, 0, -1], "further_charges_may_be_stable": true, "transition_levels": [{"charges": "+2/+1", "above_valence_band_eV": 1.9, "below_conduction_band_eV": 1.5}, {"charges": "+1/0", "above_valence_band_eV": 2.1, "below_conduction_band_eV": 1.3}, {"charges": "0/-1", "above_valence_band_eV": 2.9, "below_conduction_band_eV": 0.5}], "capture_of_a_carrier": {"charge_before": 1, "captures": "hole", "zero_phonon_line_eV": 1.9, "relaxation_energy_eV": 0.66, "mean_phonon_energy_meV": 22, "huang_rhys_factor": 30.1, "classical_barrier_to_nonradiative_capture_eV": 0.57, "emission_peak_if_radiative_eV": 1.24, "emission_width_at_300_K_eV": 0.45}}, "structure": {"cell": {"a": 3.809, "c": 12.466}, "sites": [["Zn", "2a", 0, 0, 0], ["Zn", "2b", "1/3", "2/3", 0.2499], ["S", "2a", 0, 0, 0.1871], ["S", "2b", "1/3", "2/3", 0.4375]], "relaxed_in": "r²SCAN", "starting_structure": "a measured one from the Crystallography Open Database"}, "ground_state": {"method": "r²SCAN", "program": "our DFT code", "energy_above_hull_meV_per_atom": 0, "magnetic_order": "none"}, "notes_on_the_results": {"notes": ["Charges from +2 to −4 were calculated, in a supercell of 56 atoms whose images lie 10.1 Å apart. There, at one mean-value k-point, away from Γ, VASP relaxed 60 defect structures with PBEsol, and then, with r²SCAN, the best at each charge that the defect held. A relaxation stops, often at its first step in the second functional, once it is predicted to gain under 4 meV more in the first or 8 meV in the second, and that gain is counted. One that runs out of steps may have up to 50 meV left. The size correction (after Kumagai and Oba) uses a static permittivity of 8.4 to 8.6 by axis. Each of two sites of S had its own search through the charges. The numbers here are for the site S1, on which the defect costs least in r²SCAN, to within 0.05 eV, at a charge of 0.", "VASP then relaxed the perfect cell and seven of the defect's structures in HSE06, on the same lattice. The perfect cell's atoms moved by up to 0.01 Å, which gained 0.00 eV, and the defect's structures were given the same moves beforehand. The valence-band top is the perfect cell's highest level, moved by r²SCAN's step from its k-point to the true top, and the gap of 3.4 eV is HSE06's by our DFT code.", "With r²SCAN, VASP also relaxed the states that are stable or nearly so in a larger supercell, of 112 atoms whose images lie 13.2 Å apart, and corrected them likewise. That changed their energies by −0.03 eV at +2, +0.03 eV at +1, +0.13 eV at 0, +0.10 eV at −1 and +0.23 eV at −2. HSE06 wasn't run in that cell, and its energies at those charges are given the same changes. A still larger cell might move a level by up to as much again, either way.", "As the Fermi level rises through the gap, the defect's charge seems to go from +2 to +1, then 0, then −1. (+2/+1) lies 1.90 eV above the valence-band top and 1.50 eV below the conduction-band bottom. (+1/0) lies 2.10 eV above the valence-band top and 1.30 eV below the conduction-band bottom. (0/−1) lies 2.90 eV above the valence-band top and 0.50 eV below the conduction-band bottom.", "Counting from the valence-band top, the study from r²SCAN's energies, in the same gap, has (+2/+1) at 1.74 eV; (+1/0) at 1.99 eV; (0/−1) at 2.78 eV.", "At a charge of −1, with one unpaired electron and 69% of the atoms' spin on three Zn, it has 4 Zn at 2.35 to 2.46 Å, where S had 4 Zn at 2.33 Å, and lies 0.3 Å off the site. At a charge of 0, it has 4 Zn at 2.43 to 2.47 Å, where S had 4 Zn at 2.33 Å, and lies 0.3 Å off the site. At a charge of +1, with one unpaired electron and 65% of the atoms' spin on three Zn, it has 4 Zn at 2.50 to 2.78 Å, where S had 4 Zn at 2.33 Å. At a charge of +2, it has 4 Zn at 2.83 Å, where S had 4 Zn at 2.33 Å.", "At a charge of −2 it can rearrange, but the best such structure that was found misses being stable by 0.15 eV where it comes nearest: it has 5 Zn at 2.31 to 2.52 Å, where S had 4 Zn at 2.33 Å, and one Zn atom has moved 1.4 Å towards the defect's site.", "The defect's own relaxation in HSE06 gained 0.03 eV at +2, 0.03 eV at +1, 0.04 eV at 0, 0.03 eV at −1, 0.04 eV at −2, 0.02 eV at −3 and 0.03 eV at −4.", "At a charge of +1 the defect can capture a hole from the valence-band top, which frees 1.90 eV. The atoms then move, by 4.9 amu^½ Å in mass-weighted distance, and give 0.66 eV to phonons, so the emission peaks at 1.24 eV. Of that relaxation, 0.14 eV is the correction for the cell's size, mostly for the ions' polarisation beyond it. The motion and its forces are only those within the cell. By the forces that set off that motion, the phonons' mean energy is 22 meV, and so the Huang–Rhys factor is 30. That makes the band 0.29 eV wide at half its height in the cold, and 0.45 eV at 300 K. The two states' parabolas cross 0.57 eV up, which is the classical barrier to capture without light. Any error in HSE06's gap passes into these energies. Stiff modes rule the phonons' mean energy, so the Huang–Rhys factor is a lower bound. In our one test, HSE06 put the emission of C in GaN 0.6 eV too low.", "The levels on the other site are only for information, and are from r²SCAN's energies in the first supercell, counted from HSE06's valence-band top. On S2 it costs as much in mid-gap, and has (+2/+1) at 1.70 eV; (+1/0) at 1.97 eV; (0/−1) at 2.73 eV.", "The study in r²SCAN has these doubts, which the hybrid hasn't tested. A separate search, for the crystal's doping limits, found this defect lower in the first supercell, with a formation energy at the valence-band top of −0.75 eV at a charge of +4, though perhaps on another site. So a stable charge or a level may be missing or wrong here.", "The charge +1 is stable by only 0.10 eV, which is within this method's error, so it may not be stable at all. HSE06 often makes so wide a gap too narrow, by a few tenths of an eV or, in the widest, by over 2 eV, so levels may lie further from one edge or both than is given, and one just inside the true gap may be missed.", "Another form of this crystal is 1 meV per atom lower, so this one may be unstable to a distortion that this supercell can't hold."]}, "run_times": {"this_property": ["Our DFT code, r²SCAN single point (8 atoms, 72 k-points): 7 s on 4 vCPUs (AMD EPYC).", "Our DFT code, HSE06 single point (8 atoms, 72 k-points): 16 s on 16 vCPUs (AMD EPYC).", "Our DFT code, r²SCAN single point with band energies (8 atoms, 192 k-points, bands at 4 k-points): 6 s on 4 vCPUs (AMD EPYC).", "Our DFT code, r²SCAN DFPT Γ-point phonons, permittivity and Born charges with their ground state (8 atoms, 147 k-points, further k-points of its own for the field's response): 23 s on 16 vCPUs (AMD EPYC).", "pydefect, finite-size charge corrections, 71 runs: 2 to 3 s each on 4 vCPUs (AMD EPYC), summing to 2.8 min.", "Its runs, timed or not, include those on the perfect crystal, and the semilocal search for the defect's structures."]}}